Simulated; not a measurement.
{"formula": "Na2BaSi2O6", "space_group": "P2_1", "property": "Bader charges", "method": {"name": "r²SCAN, with Bader's analysis of the density", "program": "our DFT code", "known_error": "In our tests on over 100 crystals, our DFT code's and VASP's mean charges of an element differed by 0.01 e in the median, and by about 0.3 e at most, in perchlorates, where our DFT code's match a calculation with all the electrons."}, "notes": ["Sites are numbered by element in the order of the structure's list, and are given only where an element's atoms differ by 0.05 e or more.", "A Bader charge is not an oxidation state: in a salt it's usually smaller, and in an alloy it also counts how the atoms share the space.", "Our own script averages the atoms' charges, and gives any maximum of the density on a bond between two like atoms of a non-metal or metalloid to those atoms.", "The remaining notes are on the crystal's structure and ground state.", "The gap in r²SCAN is typically 20 to 30% too narrow, by our tests."], "structure": {"cell": {"a": 5.708, "b": 4.77, "c": 11.366, "beta": 91.47}, "sites": [["Na", "2a", 0.1818, -0.0022, 0.4851], ["Na", "2a", 0.3006, 0.5, 0.3211], ["Ba", "2a", 0.2518, 1.0121, 0.0971], ["Si", "2a", 0.2206, 0.9488, 0.8042], ["Si", "2a", 0.3218, 0.4567, 0.652], ["O", "2a", 0.0128, 0.5282, 0.1276], ["O", "2a", 0.1739, 0.6247, 0.7549], ["O", "2a", 0.2248, 0.5182, 0.5214], ["O", "2a", 0.2532, 0.1224, 0.679], ["O", "2a", 0.4024, 0.002, 0.3221], ["O", "2a", 0.4572, 0.9756, 0.8826]], "relaxed_in": "r²SCAN", "starting_structure": "a measured one from the Crystallography Open Database"}, "values": {"mean_charges_e": {"Na": 0.88, "Ba": 1.65, "Si": 3.3, "O": -1.67}, "charges_of_unlike_sites_e": {"O1": -1.63, "O2": -1.71, "O3": -1.67, "O4": -1.72, "O5": -1.65, "O6": -1.63}, "mean_basin_volumes_Å3": {"Na": 8.7, "Ba": 25.2, "Si": 2.8, "O": 17.7}}, "ground_state": {"method": "r²SCAN", "program": "our DFT code", "energy_above_hull_meV_per_atom": 8, "magnetic_order": "none"}, "run_times": {"this_property": ["Our DFT code, r²SCAN single point with Bader charges (22 atoms, 120 k-points): 16 s on 16 vCPUs (AMD EPYC)."]}}